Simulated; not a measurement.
{"formula": "NdRu2Ge2", "space_group": "I4/mmm", "property": "surface energy and work function", "of": {"face": "(0 0 1)", "termination": "half a plane of Nd, with Ge at 1.34 Å beneath it as cut"}, "method": {"name": "r²SCAN on a slab", "program": "our DFT code", "known_error": "In our r²SCAN tests, work functions were 0.2 eV too low on average and up to 0.7 (37 faces of 16 crystals), and five elements' mean surface energies within 21% of measurement; compounds' are untested."}, "notes": ["The surface stress is rough: in our test on one face of a metal, it went from 0.8 to 1.9 N/m with the mesh and the thickness.", "The cut leaves half of one plane on each side, and a face that ends in a whole plane can have very different values.", "The cut breaks 21.9 Nd–Ge (3.31 Å), 21.9 Nd–Ru (3.29 Å) and 5.5 Ge–Ge (2.68 Å) bonds per nm², for the two new faces together.", "The slab is bare and stoichiometric. A learned potential (PET-OMat) chose its cut and starting positions, from which r²SCAN relaxed it. A reconstruction may have been missed, and no other thickness was tried.", "The remaining notes are on the crystal's structure and ground state.", "Nd is calculated as trivalent, with its 4f electrons held in the core, so their moment and levels are left out. Its PAW file is pslibrary's, regenerated with an added f projector that was set by agreement with VASP."], "values": {"surface_energy_J_per_m2": 1.25, "work_function_eV": 2.41, "tensile_surface_stress_averaged_over_directions_N_per_m": 0.4, "outer_atoms_move_out_from_slab_middle_A": {"Nd": -0.48}}, "structure": {"cell": {"a": 4.275, "c": 10.003}, "sites": [["Nd", "2a", 0, 0, 0], ["Ru", "4d", 0, 0.5, 0.25], ["Ge", "4e", 0, 0, 0.366]], "relaxed_in": "r²SCAN", "starting_structure": "a calculated one from the Materials Project", "slab": {"atoms": 30, "thickness_A": 15.0, "surface_cell": {"a": 6.05, "b": 6.05, "gamma": 90.0}}}, "ground_state": {"method": "r²SCAN", "program": "our DFT code", "energy_above_hull_meV_per_atom": 0, "magnetic_order_without_4f_moments": "none"}, "notes_on_the_results": {"notes": ["Another cut of this face gives 1.35 J/m², as the mean of its two sides."]}, "run_times": {"this_property": ["The learned potential PET-OMat, first guess at the structure, which DFT may not use (5 atoms): 10 s on 4 vCPUs (AMD EPYC).", "The learned potential PET-OMat, screening and relaxations of candidate slabs, 3 runs (at most 112 atoms): from 47 s (1 face) to 3.0 min (12 faces) on 16 vCPUs (AMD EPYC), summing to 4.7 min.", "Our DFT code, r²SCAN relaxation in a fixed cell, 5 runs (cell with vacuum): from 20 s (15 atoms, 81 k-points, 5 steps) to 71 s (40 atoms, 36 k-points, 5 steps) on 16 vCPUs (AMD EPYC), summing to 3.7 min.", "Our DFT code, r²SCAN single point, 4 runs: from 22 s (5 atoms, 13×13×13 k-mesh) to 97 s (5 atoms, 2,275 k-points) on 4 vCPUs (AMD EPYC), summing to 3.9 min.", "Our DFT code, r²SCAN single point, 6 runs: from 14 s (10 atoms, 1,105 k-points) to 1.9 min (30 atoms, 91 k-points, cell with vacuum) on 16 vCPUs (AMD EPYC), summing to 5.0 min.", "Together these used 3.8 vCPU-hours.", "These runs were for 5 cuts of its faces together."]}}